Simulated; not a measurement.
{"formula": "CuTi4Se8", "space_group": "F-43m", "property": "magnetic ground state among collinear orders", "method": {"name": "r²SCAN", "program": "dft", "known_error": "On metals with no moment on V to Ni or in an f shell in our tests, it told rightly whether a magnet has a net moment or is an antiferromagnet in 4 of 7, gave moments to 7 of 18 that have no magnetic order, and made weak magnets' moments several times too large. Its competing phases and elements may have used any of our builds. Put on one zero, their energies agreed within 0.13 meV per atom in nine of ten, but about one magnetic run in fifty ended in another state."}, "notes": ["The moments are spins alone, and a site's is that within a sphere whose radius is about 0.4 of its atom's shortest bond.", "The polarisation is averaged over about 0.1 eV."], "caution": "Some of these results are doubtful; see the notes after them.", "structure": {"cell": {"a": 10.42}, "sites": [["Cu", "4a", 0, 0, 0], ["Ti", "16e", 0.3795, 0.3795, 0.3795], ["Se", "16e", 0.1302, 0.1302, 0.1302], ["Se", "16e", 0.6234, 0.6234, 0.6234]], "relaxed_in": "r²SCAN", "starting_structure": "a calculated one from the Alexandria database"}, "values": {"magnetic_order": "ferromagnetic", "kind_of_order_is_decided_in_this_method": false, "net_moment_μB_per_formula_unit": 0.65, "magnetisation_T": 0.027, "site_moments_μB": {"Ti": 0.16}, "spin_polarisation_at_fermi_level_percent": 53, "list_of_orders": [{"order": "parallel spins", "energy_meV_per_magnetic_atom": 0}, {"order": "no moments", "energy_meV_per_magnetic_atom": 0.5}]}, "ground_state": {"method": "r²SCAN", "program": "dft", "energy_above_hull_meV_per_atom": 5}, "notes_on_the_results": {"notes": ["By their coarse meshes of k-points, the list's energies can be several meV off.", "The magnetic order is undecided, since the lowest states are too close to rank with confidence. One of them has no moments, and the values are for another. DFT often gives a metal weak moments that the real one lacks, so this one's may not be real.", "This is the lowest state found from seven collinear starts. The list's distances and energies, per Ti, are from rougher runs with fewer k-points, on the structure relaxed from parallel spins. With the full k-points, and relaxed only where that promised a gain, the best other state lies 1.0 meV per Ti higher."]}}